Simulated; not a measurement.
{"formula": "Cs3NiF7", "space_group": "P4/mbm", "property": "electronic permittivity and Born charges", "method": {"name": "HSE06 perturbation theory, with the ions held, on the structure from r²SCAN+U (U = 2.4 eV on Ni)", "program": "dft", "known_error": "In our tests of HSE06 on 19 crystals without moments, the electronic permittivity was typically 2% from the measured one, and at worst 35% too low."}, "notes": ["The indices and the reflectance, at normal incidence, hold well below the gap and above the vibrations, and the polarisability is by Clausius and Mossotti's relation. A single permittivity is a mean over directions, and the single index and the reflectance follow from the mean electronic permittivity. The principal indices are listed lowest first, and the birefringence is their spread.", "Tensors have x along a and y in the plane of a and b, and a Born tensor is that of the atom at its site's listed position, with a row for each direction of the field. An element's sites are numbered in the structure's order.", "The structure's stability wasn't tested in HSE06.", "The remaining notes are on the crystal's structure and ground state.", "In a compound of low-spin Fe, Co or Ni without moments, the gap in r²SCAN+U can be too wide as well as too narrow."], "caution": "Some of these results are doubtful; see the notes after them.", "structure": {"cell": {"a": 8.281, "c": 6.197}, "sites": [["Cs", "2a", 0, 0, 0], ["Cs", "4h", 0.1915, 0.6915, 0.5], ["Ni", "2d", 0, 0.5, 0], ["F", "2b", 0, 0, 0.5], ["F", "4g", 0.1519, 0.6519, 0], ["F", "8k", 0.3927, 0.8927, 0.2039]], "relaxed_in": "r²SCAN+U (U = 2.4 eV on Ni)", "starting_structure": "a measured one from the Crystallography Open Database"}, "values": {"electronic_permittivity": 2.46, "refractive_index": 1.57, "principal_refractive_indices": [1.561, 1.561, 1.579], "birefringence": 0.019, "reflectance_below_the_gap": 0.049, "electronic_polarisability_Å3_per_formula_unit": 16.6, "electronic_permittivity_tensor": [[2.44, 0, 0], [0, 2.44, 0], [0, 0, 2.49]], "born_charges_e": [{"site": "Cs1", "mean": 1.34, "tensor": [[1.36, 0.04, 0], [-0.04, 1.36, 0], [0, 0, 1.3]]}, {"site": "Cs2", "mean": 1.38, "tensor": [[1.33, 0.02, 0], [0.02, 1.33, 0], [0, 0, 1.48]]}, {"site": "Ni", "mean": 2.58, "tensor": [[2.51, 0.07, 0], [0.07, 2.51, 0], [0, 0, 2.73]]}, {"site": "F1", "mean": -1.31, "tensor": [[-1.33, 0.04, 0], [-0.04, -1.33, 0], [0, 0, -1.28]]}, {"site": "F2", "mean": -0.87, "tensor": [[-1.01, -0.49, 0], [-0.49, -1.01, 0], [0, 0, -0.57]]}, {"site": "F3", "mean": -0.91, "tensor": [[-0.79, -0.26, 0.41], [-0.26, -0.79, 0.41], [0.42, 0.42, -1.14]]}]}, "ground_state": {"method": "r²SCAN+U", "program": "dft", "energy_above_hull_meV_per_atom": 0, "magnetic_order": "none"}, "notes_on_the_results": {"notes": ["Where the gap without exact exchange is narrow or closed, as it is here, HSE06's electronic permittivity can be far off."]}, "run_times": {"this_property": ["HSE06 single point (22 atoms, 24 k-points): 46 s on 16 vCPUs (Intel Xeon).", "HSE06 DFPT permittivity and Born charges with their ground state (22 atoms, 24 k-points, further k-points of its own for the field's response): 1.7 min on 32 vCPUs (Intel Xeon).", "Together these used 67 vCPU-minutes."]}}